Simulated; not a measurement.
{"formula": "C17H19N", "space_group": "P-1", "property": "Bader charges", "method": {"name": "r²SCAN+rVV10, with Bader's analysis of the density", "program": "our DFT code", "known_error": "In our tests on over 100 crystals, our DFT code's and VASP's mean charges of an element differed by 0.01 e in the median, and by about 0.3 e at most, in perchlorates, where our DFT code's match a calculation with all the electrons."}, "notes": ["Sites are numbered by element in the order of the structure's list, and are given only where an element's atoms differ by 0.05 e or more.", "A Bader charge is not an oxidation state: in a salt it's usually smaller, and in an alloy it also counts how the atoms share the space.", "Our own script averages the atoms' charges, and gives any maximum of the density on a bond between two like atoms of a non-metal or metalloid to those atoms.", "The remaining notes are on the crystal's structure and ground state.", "In a crystal of molecules, the gap in r²SCAN+rVV10 was typically 35 to 45% narrower than by G₀W₀ in our tests."], "values": {"mean_charges_e": {"C": 0.01, "H": 0.04, "N": -1.08}, "charges_of_unlike_sites_e": {"C1": -0.05, "C2": -0.05, "C3": 0.02, "C4": -0.05, "C5": 0.02, "C6": -0.05, "C7": 0.02, "C8": -0.06, "C9": -0.03, "C10": 0.38, "C11": -0.05, "C12": 0.39, "C13": -0.03, "C14": -0.04, "C15": -0.05, "C16": -0.06, "C17": -0.06, "H1": 0.0, "H2": 0.05, "H3": 0.0, "H4": 0.0, "H5": 0.06, "H6": 0.06, "H7": 0.05, "H8": 0.02, "H9": 0.06, "H10": 0.0, "H11": 0.05, "H12": 0.04, "H13": -0.02, "H14": 0.37, "H15": 0.05, "H16": 0.04, "H17": -0.02, "H18": 0.05, "H19": -0.02}, "mean_basin_volumes_Å3": {"C": 10.2, "H": 6.6, "N": 13.1}}, "structure": {"cell": {"a": 5.414, "b": 11.168, "c": 11.042, "alpha": 74.21, "beta": 88.77, "gamma": 81.12}, "sites": [["C", "2i", 0.0082, 0.0163, 0.3096], ["C", "2i", 0.0539, 0.9151, 0.2576], ["C", "2i", 0.1231, 0.7897, 0.0315], ["C", "2i", 0.1698, 0.1053, 0.2871], ["C", "2i", 0.1797, 0.6713, -0.0138], ["C", "2i", 0.1932, 0.4306, 0.3911], ["C", "2i", 0.1972, 0.5531, 0.0964], ["C", "2i", 0.202, 0.327, 0.4956], ["C", "2i", 0.2623, 0.9002, 0.1834], ["C", "2i", 0.3144, 0.7869, 0.1325], ["C", "2i", 0.3759, 0.0923, 0.2118], ["C", "2i", 0.3836, 0.5568, 0.1972], ["C", "2i", 0.3956, 0.4443, 0.3106], ["C", "2i", 0.3823, 0.7509, 0.5577], ["C", "2i", 0.3921, 0.6473, 0.6624], ["C", "2i", 0.4144, 0.2354, 0.5212], ["C", "2i", 0.422, 0.9902, 0.1607], ["H", "2i", 0.0633, 0.2046, 0.9276], ["H", "2i", 0.0704, 0.1548, 0.7245], ["H", "2i", 0.0138, 0.5458, 0.1396], ["H", "2i", 0.0375, 0.6715, 0.9174], ["H", "2i", 0.0282, 0.502, 0.3716], ["H", "2i", 0.0421, 0.3179, 0.5565], ["H", "2i", 0.1539, 0.9747, 0.6322], ["H", "2i", 0.1221, 0.8743, 0.9531], ["H", "2i", 0.1377, 0.1838, 0.3285], ["H", "2i", 0.2542, 0.4684, 0.0648], ["H", "2i", 0.2149, 0.8205, 0.536], ["H", "2i", 0.2321, 0.6367, 0.7231], ["H", "2i", 0.3584, 0.6711, 0.9373], ["H", "2i", 0.4234, 0.6728, 0.3078], ["H", "2i", 0.4236, 0.1538, 0.6021], ["H", "2i", 0.4135, 0.0212, 0.8954], ["H", "2i", 0.4292, 0.445, 0.8456], ["H", "2i", 0.5039, 0.1605, 0.1951], ["H", "2i", 0.4999, 0.7868, 0.0882], ["N", "2i", 0.3098, 0.6724, 0.2358]], "relaxed_in": "r²SCAN+rVV10", "starting_structure": "a measured one from the Crystallography Open Database"}, "ground_state": {"method": "r²SCAN+rVV10", "program": "our DFT code", "energy_above_hull_meV_per_atom": 125, "magnetic_order": "none"}, "notes_on_the_results": {"notes": ["The remaining notes are on the crystal's structure and ground state.", "Its volume ends 9% smaller than in the measured structure from which it began. The calculation leaves out thermal and zero-point expansion."]}, "run_times": {"this_property": ["Our DFT code, r²SCAN+rVV10 single point with Bader charges (74 atoms, 72 k-points): 35 s on 16 vCPUs (AMD EPYC)."]}}